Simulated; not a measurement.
{"formula": "PdSiSe", "space_group": "Pca2_1", "property": "effective masses", "method": {"name": "r²SCAN without spin–orbit coupling or phonons, as the bare bands' conductivity masses, averaged over each edge's carriers at 300 K", "program": "The DFT code and BoltzTraP2 26.3.1", "known_error": "In our tests against HSE06 with spin–orbit coupling, r²SCAN's mean masses were 8% off for the electrons of 12 semiconductors and 13% off for the holes of nine, which were mostly too light."}, "notes": ["A carrier's mass is the harmonic mean over directions.", "The distance to the next band is the least at one k-point, among the states within 0.1 eV of the edge.", "Coordinates of k are in the reciprocal axes of the conventional cell."], "caution": "The crystal's structure or ground state is in some doubt; see the notes after the results.", "values": {"electron_mass_mₑ": 0.14, "electron_masses_by_direction_mₑ": {"along c": 0.12, "along a": 0.14, "along b": 0.18}, "electron_density_of_states_mass_mₑ": 0.35, "effective_density_of_conduction_states_at_300_K_per_cm3": 5.1e+18, "conduction_bottom_at": "near k = (0.38, 0.5, 0.36)", "distance_to_the_next_conduction_band_eV": 0.68, "hole_mass_mₑ": 0.38, "hole_masses_by_direction_mₑ": {"along a": 0.29, "along b": 0.39, "along c": 0.57}, "hole_density_of_states_mass_mₑ": 1.0, "effective_density_of_valence_states_at_300_K_per_cm3": 2.7e+19, "valence_top_at": "near k = (0.43, 0.4, 0.02)", "distance_to_the_next_valence_band_eV": 0.0}, "structure": {"cell": {"a": 5.959, "b": 6.101, "c": 5.897}, "sites": [["Pd", "4a", 0.0182, 0.2305, 0], ["Si", "4a", 0.109, 0.1248, 0.3851], ["Se", "4a", 0.1157, 0.6405, 0.1052]], "relaxed_in": "r²SCAN", "starting_structure": "a calculated one from the Alexandria database"}, "ground_state": {"method": "r²SCAN", "program": "dft", "energy_above_hull_meV_per_atom": 137, "magnetic_order": "none"}, "notes_on_the_results": {"notes": ["The remaining notes are on the crystal's structure and ground state.", "In r²SCAN, a gap as narrow as this crystal's is often half the real one, or less."]}, "run_times": {"this_property": ["r²SCAN single point with band energies, 2 runs (12 atoms, 120 k-points): 17 s (bands at 2 k-points) and 25 s (bands at 54 k-points) on 4 vCPUs (AMD EPYC).", "r²SCAN single point with band energies, 5 runs (12 atoms, 120 k-points): from 18 s (bands at 274 k-points) to 23 s (bands at 320 k-points) on 16 vCPUs (AMD EPYC), summing to 1.8 min.", "BoltzTraP2, band interpolation and Boltzmann transport (12 atoms, 4 bands, 762 irreducible k-points): 19 s on 4 vCPUs (AMD EPYC).", "Together these used 33 vCPU-minutes."]}}